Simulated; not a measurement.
{"formula": "Dy2Cu(SO4)2(TeO3)2", "space_group": "P-1", "property": "refractive index and optical absorption", "method": {"name": "r²SCAN by independent particles, moved to HSE06's gap, without excitons, local fields, phonons or spin–orbit coupling", "program": "our DFT code", "known_error": "We have no test on magnets or with 4f electrons held in the core, and in our tests on 54 other crystals with direct gaps over 1.2 eV, it missed the refractive index measured below the gap by 3% on average."}, "notes": ["The onsets share the error of HSE06's gap. In our tests on nine magnetic oxides of copper, HSE06's gap was always wider than the measured one, by 1.4 eV on average.", "The remaining notes are on the crystal's structure and ground state.", "Dy is calculated as trivalent, with its 4f electrons held in the core, so their moment and levels are left out. Its PAW file is pslibrary's, regenerated with an added f projector that was set by agreement with VASP.", "The ground state's values with spin–orbit coupling are our DFT code's without it, plus the changes that VASP finds in r²SCAN, since our DFT code can't add it with our PAW files that hold 4f electrons in the core.", "r²SCAN can choose the wrong magnetic order, or give one to a crystal that really has none."], "caution": "Some of these results are doubtful; see the notes after them.", "values": {"refractive_index_at_long_wavelengths": 1.77, "electronic_permittivity": 3.15, "refractive_index_at_589_nm": 1.79, "refractive_index_at_589_nm_by_polarisation": {"at 34° from c": 1.74, "at 56° from b": 1.81, "at 8° from a": 1.83}, "birefringence_at_long_wavelengths": 0.085, "birefringence_at_589_nm": 0.093, "abbe_number": 56, "onset_of_direct_absorption_at_1_per_μm_eV": 4.68, "onset_above_band_gap_eV": 0.34, "onset_of_direct_absorption_at_10_per_μm_eV": 6.54, "direct_absorption_at_589_nm_per_μm": 0, "efficiency_of_an_ideal_solar_cell_0.5_μm_thick_by_direct_absorption_percent": 0.0}, "structure": {"cell": {"a": 5.159, "b": 7.832, "c": 8.118, "alpha": 62.38, "beta": 74.08, "gamma": 85.28}, "sites": [["Dy", "2i", 0.066, 0.2501, 0.5209], ["Cu", "1a", 0, 0, 0], ["Te", "2i", 0.4926, 0.7273, 0.1531], ["S", "2i", 0.257, 0.7459, 0.7504], ["O", "2i", 0.1413, 0.743, 0.9371], ["O", "2i", 0.1485, 0.5837, 0.7385], ["O", "2i", 0.1763, 0.921, 0.5934], ["O", "2i", 0.2524, 0.9275, 0.1569], ["O", "2i", 0.2536, 0.5591, 0.3888], ["O", "2i", 0.2708, 0.1866, 0.7562], ["O", "2i", 0.4469, 0.2599, 0.287]], "relaxed_in": "r²SCAN", "starting_structure": "a measured one from the Crystallography Open Database"}, "ground_state": {"method": "r²SCAN", "program": "our DFT code", "energy_above_hull_meV_per_atom": 0, "magnetic_order_without_4f_moments": "antiferromagnetic"}, "notes_on_the_results": {"notes": ["Every transition is moved up by 2.68 eV, which makes the least direct gap 4.36 eV, as in HSE06. The band gap in HSE06 is 4.34 eV, and without phonons nothing is absorbed between the two.", "The transition across r²SCAN's least direct gap is forbidden or nearly so: its Kane energy 2|p|²/m is under 0.01 eV. No transition at that point up to 3.0 eV higher has a mean Kane energy of 1 eV.", "Direct absorption that is under 1 per μm, but can still matter in a thick piece, begins at the least direct gap of 4.36 eV.", "Some polarisation reaches 1 per μm at 4.67 eV, but from 4.80 to 5.45 eV none does, and only at 6.83 eV do they all. The first polarisation lies at 5° from a and the last at 28° from b, 82° apart. In between, the strongest absorption falls back to 0.00 per μm, at 4.86 eV.", "Up to 11 eV, the mean ε₂, smoothed, has peaks of 0.18 at 4.7 eV, 0.73 at 6.7 eV and 3.1 at 8.5 eV.", "The shift exceeds the gap that it corrects, so the strength of the absorption near the edge is uncertain. Where that absorption is strong, the index is uncertain too, even at long wavelengths. In a magnet one shift for all transitions is crude, and those within an ion's own shell, which colour many such crystals, are missing. If p, d or f levels of Te form a band edge, spin–orbit coupling mixes them, which can brighten a weak or forbidden transition, though not one that parity forbids, and can shrink the spread between polarisations. The 4f electrons of Dy are held in the core, so every transition from or to them is missing, and the real crystal can absorb light below these onsets.", "A weaker band lies below the main absorption, and the onset at 1 per μm may be either's.", "The remaining notes are on the crystal's structure and ground state.", "Without a U, the gap in r²SCAN of a compound with moments on an open d shell can be several times too narrow."]}, "run_times": {"this_property": ["Our DFT code, HSE06 single point with band energies (42 atoms, 18 k-points, bands at 6 k-points, spin-polarised): 10 min on 32 vCPUs (AMD EPYC).", "Our DFT code, r²SCAN single point with independent-particle optics, 2 runs (42 atoms, 80 k-points, spin-polarised): 1.8 min (1 k-point for the optics, 79 empty bands) and 30 min (141 empty bands) on 16 vCPUs (AMD EPYC).", "Together these used 14 vCPU-hours."]}}